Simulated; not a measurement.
{"formula": "CeCoOs", "space_group": "Imma", "property": "optical response and colour of a metal", "method": {"name": "r²SCAN", "program": "dft", "known_error": "In our tests on 21 metals, its reflectance near 633 nm missed the measured one by 4 percentage points in the median, but by 19 to 28 in copper, TiN and AuAl₂, and in an earlier test by 38 in VN."}, "notes": ["The spectrum is that of independent particles, without local fields or spin–orbit coupling. The free electrons' damping isn't calculated, but taken as 0.1 eV. The transitions between bands are smeared by 0.1 eV, and their lifetimes, which would smooth peaks and dips, are left out.", "A reflectance is a flat surface's at normal incidence, and the colour is that of its mirror reflection in daylight. They and ε are means over polarisations. The film is free-standing and has that mean ε, and the sunlight is AM1.5G. The sphere is far smaller than the wavelength, and a value for a range is a mean over photon energy.", "These are the figures of the magnetic order that is given, and can change much with that order. The plasma energy and colour can be far off if the moments are false. Correlation, which makes the electrons of a narrow f band heavier, is left out, so the real plasma energies are probably lower. r²SCAN misplaces the f levels of Ce, so the transitions from or to them are unreliable.", "The lowest plasmon is taken as the first energy at which ε₁ rises through zero with an ε₂ under 2, or under 5 if that zero is sharp. The strongest peak of energy loss can lie far higher. Over 8 eV ε₁ often grazes zero, so the plasmon can be many eV wide, and another zero could have counted. Its energy hasn't been tested against measurement.", "The remaining notes are on the crystal's structure and ground state.", "r²SCAN leaves the 4f electron of trivalent Ce at the Fermi level, which can make an insulator a metal. A partly filled 4f shell has several states in r²SCAN, and a calculation can end in one that is up to 0.1 eV per atom above the lowest. r²SCAN puts the magnetic metals Cr, Fe and Co too low in energy beside many of their compounds, so one that has been made can seem unstable, most of all where that element is among its competing phases.", "r²SCAN can give a metal moments that are too large, or that the real one lacks, and can choose the wrong order."], "values": {"unscreened_plasma_energy_of_free_electrons_eV": 3.05, "least_unscreened_plasma_energy_over_polarisations_eV": 2.35, "polarisation_of_plasmon_and_onset": "along a", "lowest_plasmon_eV": 15.09, "interband_onset_eV": null, "reflectance_percent": {"450 nm": 59, "550 nm": 60, "633 nm": 61, "650 nm": 61}, "permittivity_at_633_nm": {"ε1": 0.51, "ε2": 32}, "interband_ε2": {"0.5 eV": 79, "0.75 eV": 69, "1 eV": 53, "1.25 eV": 47, "1.5 eV": 42, "2 eV": 32, "3 eV": 22, "5 eV": 9.3}, "colour_CIELAB": {"L*": 82, "a*": 0, "b*": 1, "C*": 1}, "sunlight_absorbed_by_an_opaque_piece_percent": 37, "daylight_through_a_10_nm_film_percent": 14, "width_of_hyperbolic_range_eV": 0.0, "absorption_of_a_small_sphere_in_water_um2_per_um3": {"400 to 700 nm": 9.9, "700 to 1350 nm": 3.2}, "mean_interband_ε2_from_800_to_2500_nm": 57}, "structure": {"cell": {"a": 5.167, "b": 5.158, "c": 7.611}, "sites": [["Ce", "4e", 0, 0.25, 0.621], ["Co", "4a", 0, 0, 0], ["Os", "4c", 0.25, 0.25, 0.25]], "relaxed_in": "r²SCAN", "starting_structure": "a calculated one from the Alexandria database"}, "ground_state": {"method": "r²SCAN", "program": "dft", "energy_above_hull_meV_per_atom": 18, "magnetic_order": "ferrimagnetic"}, "notes_on_the_results": {"notes": ["The free electrons' plasma energy is 3.05 eV (4.0 along a, 2.6 along b and 2.4 along c). The plasmon is given for light polarised along a, where the crystal conducts best. That polarisation's ε₁ first rises through zero at 1.02 eV, but with an ε₂ of 53 that is too damped to count as a plasmon. The lowest zero that is sharp, or has little loss, is the plasmon at 15.09 eV.", "For light polarised along a, the ε₂ of the transitions between bands is already over 1 at 0.3 eV, the lowest energy that is looked at, so no onset is given. A clear window, in which it stays under 1 just above the plasmon, is looked for only where the plasmon lies under 5 eV.", "At 633 nm, by axis, ε is −1.5 + 33i along a, 3.9 + 33i along b and −0.88 + 29i along c. Depending on the polarisation, it reflects 62% along a, 60% along b and 60% along c, a contrast of 2 points.", "The absorption of a small sphere of it in water has no strong, clear peak between 0.5 and 5 eV, but rises to 56 μm² per μm³ by 5 eV. The sphere's plasmon needs ε₁ near −3.5 and a small ε₂.", "From 1.53 eV to 2.47 eV, ε₁ is negative for one polarisation and positive for another, and that is the widest of several such stretches. But to count as hyperbolic it has to be larger in size than ε₂ in both, and no such range is 0.05 eV wide. Within that stretch it comes nearest at 1.68 eV, where ε is −2.2 + 40i along a, 5.1 + 34i along b and −3.0 + 37i along c."]}, "run_times": {"this_property": ["r²SCAN single point with independent-particle optics (6 atoms, 10×10×10 k-mesh, 75 empty bands, k·p interpolation between the k-points, spin-polarised): 15 min on 16 vCPUs (Intel Xeon)."]}}